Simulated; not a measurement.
{"formula": "GeSi15", "space_group": "P1", "property": "effective masses", "method": {"name": "r²SCAN without spin–orbit coupling or phonons, as the bare bands' conductivity masses, averaged over each edge's carriers at 300 K", "program": "The DFT code and BoltzTraP2 26.3.1", "known_error": "In our tests against HSE06 with spin–orbit coupling, r²SCAN's mean masses were 8% off for the electrons of 12 semiconductors and 13% off for the holes of nine, which were mostly too light."}, "notes": ["A carrier's mass is the harmonic mean over directions.", "The distance to the next band is the least at one k-point, among the states within 0.1 eV of the edge.", "The calculated cell is nearly 16 copies of a smaller one. That folds the bands, so the next band can be the same one, brought from another wavevector."], "caution": "Some of these results are doubtful; see the notes after them.", "structure": {"cell": {"a": 8.628, "b": 9.451, "c": 9.45, "alpha": 70.53, "beta": 68.59, "gamma": 68.58}, "sites": [["Ge", "1a", 0, 0, 0], ["Ge", "1a", 0.2509, 0.3141, 0.8117], ["Si", "1a", 0.0006, 0.7513, 0.7488], ["Si", "1a", 0.0007, 0.0014, 0.7457], ["Si", "1a", 0.0007, 0.7504, 0.4994], ["Si", "1a", 0.25, 0.0633, 0.3113], ["Si", "1a", 0.2501, 0.3132, 0.5586], ["Si", "1a", 0.2512, 0.0629, 0.5605], ["Si", "1a", 0.2506, 0.5631, 0.0625], ["Si", "1a", 0.2512, 0.5674, 0.8116], ["Si", "1a", 0.2509, 0.8128, 0.3128], ["Si", "1a", 0.254, 0.8108, 0.0634], ["Si", "1a", 0.5003, 0.1252, 0.1252], ["Si", "1a", 0.5004, 0.3755, 0.124], ["Si", "1a", 0.5001, 0.6249, 0.3754], ["Si", "1a", 0.5, 0.3757, 0.3737], ["Si", "1a", 0.5008, 0.8763, 0.6247], ["Si", "1a", 0.5016, 0.6266, 0.6242], ["Si", "1a", 0.5016, 0.875, 0.8746], ["Si", "1a", 0.504, 0.1233, 0.8754], ["Si", "1a", 0.7469, 0.9364, 0.1905], ["Si", "1a", 0.7496, 0.4391, 0.9369], ["Si", "1a", 0.7494, 0.1887, 0.4371], ["Si", "1a", 0.7493, 0.6875, 0.1875], ["Si", "1a", 0.7506, 0.9382, 0.438], ["Si", "1a", 0.7506, 0.1888, 0.6863], ["Si", "1a", 0.7508, 0.4383, 0.6869], ["Si", "1a", 0.7511, 0.6883, 0.9367], ["Si", "1a", 0.997, 0.2532, 0.0022], ["Si", "1a", 0.9994, 0.2514, 0.2508], ["Si", "1a", 1, 0.5011, 0.4987], ["Si", "1a", 0.9998, 0.5014, 0.2493]], "relaxed_in": "r²SCAN", "starting_structure": "a calculated one from the Open Quantum Materials Database"}, "values": {"electron_mass_mₑ": 0.26, "electron_masses_by_direction_mₑ": {"at 10° from the normal to the bc plane": 0.27, "across that direction": 0.26}, "electron_density_of_states_mass_mₑ": 1.2, "effective_density_of_conduction_states_at_300_K_per_cm3": 3.2e+19, "distance_to_the_next_conduction_band_eV": 0.07, "hole_mass_mₑ": 0.32, "hole_masses_by_direction_mₑ": {"at 5° from b": 0.31, "across that direction": 0.32}, "hole_density_of_states_mass_mₑ": 1.1, "effective_density_of_valence_states_at_300_K_per_cm3": 3e+19, "distance_to_the_next_valence_band_eV": 0.0}, "ground_state": {"method": "r²SCAN", "program": "dft", "energy_above_hull_meV_per_atom": 2, "magnetic_order": "none"}, "notes_on_the_results": {"notes": ["Three bands meet at the valence top, to within 5 meV.", "A check of the slopes at some points suggests that the interpolation makes the electrons about 9% too light.", "The remaining notes are on the crystal's structure and ground state.", "At its size, the gap in r²SCAN is typically 20 to 40% too narrow, by our tests, and can be under half the real one."]}, "run_times": {"this_property": ["r²SCAN single point with band energies, 7 runs (32 atoms, 36 k-points): from 16 s (bands at 1 k-point) to 1.8 min (bands at 282 k-points) on 16 vCPUs (AMD EPYC), summing to 8.5 min.", "BoltzTraP2, band interpolation and Boltzmann transport (32 atoms, 7 bands, 811 irreducible k-points): 19 s on 4 vCPUs (AMD EPYC).", "Together these used 2.3 vCPU-hours."]}}